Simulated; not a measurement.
{"formula": "Rb5SbS4Br2", "space_group": "Amm2", "property": "spin–orbit splittings at the band edges", "method": {"name": "r²SCAN with spin–orbit coupling", "program": "dft", "known_error": "In our tests on 11 semiconductors with no atom heavier than tellurium, r²SCAN's split-off energies were typically 5% under the measured ones (in Carrier and Wei, arXiv:cond-mat/0403409), while its gaps are usually too narrow, and its spin splittings have had only one test against measurement (Sakano et al., arXiv:1205.3005)."}, "notes": ["The bands, and so the gap, were made self-consistent with spin–orbit coupling, with no atom moved.", "Coordinates of k are in the reciprocal axes of the conventional cell.", "The remaining notes are on the crystal's structure and ground state.", "The gap in r²SCAN+rVV10 is typically 20 to 30% too narrow, by our tests."], "values": {"r²SCAN_gap_without_the_coupling_eV": 2.79, "r²SCAN_gap_with_the_coupling_eV": 2.79, "valence_top_at": "near k = (0.08, 1, 0)", "conduction_bottom_at": "Γ", "valence_spin_splitting_meV": 2, "valence_spin_splitting_coefficient_α_eV_Å": "under 0.05", "conduction_spin_splitting_meV": 0, "conduction_spin_splitting_coefficient_α_eV_Å": "under 0.05"}, "structure": {"cell": {"a": 10.108, "b": 11.038, "c": 7.954}, "sites": [["Rb", "2a", 0, 0, 0], ["Rb", "8f", 0.2664, 0.1915, 0.4679], ["Sb", "2b", 0.5, 0, 0.9461], ["S", "4c", 0.3101, 0, 0.1157], ["S", "4e", 0.5, 0.1686, 0.7676], ["Br", "4d", 0, 0.2288, 0.7224]], "relaxed_in": "r²SCAN+rVV10", "starting_structure": "a calculated one from the Alexandria database"}, "ground_state": {"method": "r²SCAN+rVV10", "program": "dft", "energy_above_hull_meV_per_atom": 55, "magnetic_order": "none"}, "notes_on_the_results": {"notes": ["Without the coupling, the valence edge at the zone-boundary point k = (0, 1, 0) has three levels within 192 meV. With it, the second pair of levels there lies 153 meV lower than the first, and the third 199 meV lower. The closest fit to one threefold level has a split-off energy of 38 meV. That doesn't count as a value, since unrelated levels can fit so small an energy by chance.", "Without the coupling, the conduction edge isn't a threefold level that lies clear of the other bands, so it gets no split-off energy.", "Spins at the valence edge: the band's two branches lie 2.3 meV apart. The edge lies 0.052 Å⁻¹ from the zone-boundary point k = (0, 1, 0), where time reversal makes them meet, and under 1 meV higher than the band there. Near that point they have no splitting that is linear in k, or one with a coefficient under 0.05 eV Å. The fit gives about 0.023, which is too small to be resolved here.", "Spins at the conduction edge: the band's two branches lie within 1 meV of each other. Near Γ they have no splitting that is linear in k, or one with a coefficient under 0.05 eV Å. The fit gives about 0.009, which is too small to be resolved here."]}, "run_times": {"this_property": ["r²SCAN single point, 2 runs (12 atoms): 18 s (24 k-points) and 31 s (96 k-points) on 4 vCPUs (Intel Xeon).", "r²SCAN single point with band energies (12 atoms, 24 k-points, bands at 54 k-points): 15 s on 16 vCPUs (Intel Xeon).", "r²SCAN single point with band energies (12 atoms, 24 k-points, bands at 8 k-points): 17 s on 4 vCPUs (Intel Xeon).", "r²SCAN+SOC single point with band energies (12 atoms, 24 k-points, with a search for the band edges over many further k-points): 74 s on 16 vCPUs (Intel Xeon).", "Together these used 28 vCPU-minutes."]}}